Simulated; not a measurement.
{"formula": "Zr2Ni2GaSb", "space_group": "I-42d", "property": "dielectric response", "method": {"name": "r²SCAN perturbation theory, at 0 K", "program": "dft"}, "notes": ["In our tests on crystals that have gaps under 1.5 eV and no Pb or Bi, the electronic permittivity was up to 40% off.", "The indices and the reflectance, at normal incidence, hold well below the gap and above the vibrations, and the polarisability is by Clausius and Mossotti's relation. A single permittivity is a mean over directions, and the single index and the reflectance follow from the mean electronic permittivity. The principal indices are listed lowest first, and the birefringence is their spread.", "Tensors have x along a and y in the plane of a and b, and a Born tensor is that of the atom at its site's listed position, with a row for each direction of the field.", "The listed frequencies are harmonic, at Γ and transverse, with each degenerate set given once. Stability away from Γ wasn't calculated.", "The static permittivity is for a cell that keeps its shape, so it leaves out any part from a piezoelectric strain.", "The values leave out spin–orbit coupling.", "The remaining notes are on the crystal's structure and ground state.", "In an intermetallic compound, boride, carbide or silicide of a transition metal, the gap in r²SCAN can be too wide as well as too narrow."], "caution": "Some of these results are doubtful; see the notes after them.", "structure": {"cell": {"a": 6.005, "c": 11.986}, "sites": [["Zr", "8c", 0, 0, 0.2427], ["Ni", "8d", 0.2495, 0.25, 0.125], ["Ga", "4a", 0, 0, 0], ["Sb", "4b", 0, 0, 0.5]], "relaxed_in": "r²SCAN", "starting_structure": "a calculated one from the Open Quantum Materials Database"}, "values": {"static_permittivity": 25.3, "electronic_permittivity": 19.8, "ionic_permittivity": 5.5, "refractive_index": 4.45, "principal_refractive_indices": [4.448, 4.456, 4.456], "birefringence": 0.008, "reflectance_below_the_gap": 0.401, "electronic_polarisability_Å3_per_formula_unit": 22.2, "static_permittivity_tensor": [[25.4, 0, 0], [0, 25.4, 0], [0, 0, 25.3]], "electronic_permittivity_tensor": [[19.9, 0, 0], [0, 19.9, 0], [0, 0, 19.8]], "born_charges_e": [{"site": "Zr", "mean": 2.69, "tensor": [[2.82, 0.51, 0], [0.45, 2.58, 0], [0, 0, 2.66]]}, {"site": "Ni", "mean": -3.65, "tensor": [[-3.68, 0, 0], [0, -3.64, -0.06], [0, -0.39, -3.62]]}, {"site": "Ga", "mean": 0.87, "tensor": [[0.91, 0.13, 0], [-0.13, 0.91, 0], [0, 0, 0.79]]}, {"site": "Sb", "mean": 1.04, "tensor": [[1.0, -0.2, 0], [0.2, 1.0, 0], [0, 0, 1.14]]}], "infrared_active_frequencies_cm-1": [108, 115, 128, 157, 170, 178, 194, 205, 216, 217, 232, 244, 244, 252], "permittivity_that_each_adds": [0.03, 0.04, 0.01, 0.02, 0.09, 0.03, 0.17, 0.32, 0.63, 0.18, 1.96, 0.87, 0.9, 0.27], "other_optical_frequencies_cm-1": [107, 165, 179, 179, 207, 212, 225, 234, 237], "highest_polar_longitudinal_frequency_cm-1": 267}, "ground_state": {"method": "r²SCAN", "program": "dft", "energy_above_hull_meV_per_atom": 0, "magnetic_order": "none"}, "notes_on_the_results": {"notes": ["The k-mesh may be coarse for the vibrations. It wasn't refined further, since a small error in their forces would change the static permittivity by under 4%.", "The least direct gap is only 0.71 eV in r²SCAN, whose gaps are usually too narrow, so the electronic permittivity and the figures that grow with it may be too large. In our tests r²SCAN's ε∞ was 7% above measurement in GaAs, but 29% in Cu₂O, whose band edge has d states.", "Of the 5.50 that the ions add to the mean permittivity, 1.96 comes from the vibration at 232 cm⁻¹ (kinetic energy 55% Ni, 27% Zr and 17% Sb), 0.90 from that at 244 cm⁻¹ (63% Zr, 18% Sb and 15% Ni) and 0.87 from that at 244 cm⁻¹ (74% Ni and 20% Zr). The lowest vibration that adds 0.1 or more is at 194 cm⁻¹ (50% Ga, 25% Zr, 14% Ni and 11% Sb), and adds 0.17. The polar vibrations' mean frequency, weighted by what each adds and taken over inverse squares, is 228 cm⁻¹. That leaves out those under 170 cm⁻¹, which together add only 0.09.", "The lowest optical vibration's kinetic energy is 44% Sb, 41% Zr and 13% Ga, and the highest one's 45% Zr, 30% Ni and 25% Sb."], "on_the_method": {"known_error": "In our tests against measurements, in r²SCAN, electronic permittivities over 5, in transition metals' compounds, were typically 16% too high (12 crystals), and static ones from 20 to 40 were 16% off (20, mostly measured at room temperature)."}}, "run_times": {"this_property": ["r²SCAN DFPT Γ-point phonons, permittivity and Born charges with their ground state (12 atoms, 200 k-points, further k-points of its own for the field's response): 2.3 min on 16 vCPUs (AMD EPYC)."]}}